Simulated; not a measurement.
{"formula": "CuClF", "space_group": "Pmmn", "property": "refractive index and optical absorption", "method": {"name": "r²SCAN+rVV10 by independent particles, moved to HSE06's gap, without excitons, local fields, phonons or spin–orbit coupling", "program": "dft", "known_error": "We have no test on magnets, and in our tests on 54 other crystals with direct gaps over 1.2 eV, it missed the refractive index measured below the gap by 3% on average."}, "notes": ["The onsets share the error of HSE06's gap. In our tests on 44 magnetic insulators of 3d metals, HSE06 missed the measured gap, mostly an edge of absorption, by 0.7 eV on average, and was usually too wide.", "The remaining notes are on the crystal's structure and ground state.", "Without a U, the gap in r²SCAN+rVV10 of a compound with moments on an open d shell can be several times too narrow.", "r²SCAN+rVV10 can choose the wrong magnetic order, or give one to a crystal that really has none."], "caution": "Some of these results are doubtful; see the notes after them.", "structure": {"origin_choice": 2, "cell": {"a": 3.142, "b": 4.279, "c": 7.753}, "sites": [["Cu", "2a", 0.25, 0.25, 0.137], ["Cl", "2b", 0.25, 0.75, 0.662], ["F", "2b", 0.25, 0.75, 0.0289]], "relaxed_in": "r²SCAN+rVV10", "starting_structure": "a calculated one from the Alexandria database"}, "values": {"refractive_index_at_long_wavelengths": 1.83, "electronic_permittivity": 3.35, "refractive_index_at_589_nm": 1.91, "refractive_index_at_589_nm_by_polarisation": {"along a": 2.18, "along b": 1.62, "along c": 1.88}, "birefringence_at_long_wavelengths": 0.459, "birefringence_at_589_nm": 0.566, "abbe_number": 12, "onset_of_direct_absorption_at_1_per_μm_eV": 3.31, "onset_above_band_gap_eV": 0.05, "onset_of_direct_absorption_at_10_per_μm_eV": 3.51, "direct_absorption_at_589_nm_per_μm": 0, "efficiency_of_an_ideal_solar_cell_0.5_μm_thick_by_direct_absorption_percent": 2.3}, "ground_state": {"method": "r²SCAN+rVV10", "program": "dft", "energy_above_hull_meV_per_atom": 54, "magnetic_order": "antiferromagnetic"}, "notes_on_the_results": {"notes": ["Every transition is moved up by 2.00 eV, which makes the least direct gap 3.26 eV, as in HSE06. That is also its band gap.", "The transition across r²SCAN+rVV10's least direct gap is forbidden or nearly so: its Kane energy 2|p|²/m is under 0.01 eV. No transition at that point up to 3.0 eV higher has a mean Kane energy of 1 eV.", "The polarisations' onsets lie close together: their spread, from where one reaches 1 per μm to where all do, is 0.03 eV.", "Up to 10 eV, the mean ε₂, smoothed by 0.1 eV, has peaks of 4.2 at 3.8 eV, 1.6 at 5.2 eV, 3.4 at 6.1 eV and 1.1 at 7.9 eV.", "The shift exceeds the gap that it corrects, so the strength of the absorption near the edge is uncertain. Where that absorption is strong, the index is uncertain too, even at long wavelengths. In a magnet one shift for all transitions is crude, and those within an ion's own shell, which colour many such crystals, are missing. Its magnetic order, with its orbitals, has less symmetry than the given structure, and so adds to any difference between polarisations. Domains, or warmth, would average that part out. Local fields would lower the index and the absorption most for light polarised perpendicular to its layers. In our tests on four layered semiconductors, that index less the one within the layers was 0.2 to 0.6 too high, so a large birefringence may be half the real one, and a small one many times too small or of the wrong sign.", "The order of its spins splits polarisations that the given structure makes alike, so the spread of the onsets is unsure, and the birefringence may owe something to that order.", "The remaining notes are on the crystal's structure and ground state.", "In its magnetic order, a distortion shifts atoms by up to 0.03 Å, which is averaged out in the structure that is given."]}, "run_times": {"this_property": ["HSE06 single point with band energies (24 atoms, 3×3×3 k-mesh, bands at 9 k-points, spin-polarised): 64 s on 16 vCPUs (AMD EPYC).", "r²SCAN+rVV10 single point with independent-particle optics (24 atoms, 120 k-points, 60-point k-mesh for the optics, 216 bands, k·p interpolation between the k-points, spin-polarised): 3.6 min on 16 vCPUs (Intel Xeon).", "r²SCAN+rVV10 single point with independent-particle optics (24 atoms, 120 k-points, 1 k-point for the optics, 33 empty bands, spin-polarised): 64 s on 16 vCPUs (Intel Xeon).", "Together these used 92 vCPU-minutes."]}}